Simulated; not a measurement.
{"formula": "Hf2Pd2AlBi", "space_group": "I-42d", "property": "refractive index and optical absorption", "method": {"name": "r²SCAN by independent particles, moved to HSE06's gap, without excitons, local fields, phonons or spin–orbit coupling", "program": "dft", "known_error": "In our tests on 54 crystals with direct gaps over 1.2 eV, it missed the refractive index measured below the gap by 3% on average, while Abbe numbers were about a quarter too high, and absorption near the edge was often only half the measured."}, "notes": ["If p, d or f levels of Bi form a band edge, spin–orbit coupling mixes them, which can brighten a weak or forbidden transition, though not one that parity forbids.", "The onsets share the error of HSE06's gap. In our tests on nine compounds of Pd, Pt or Ir without moments, none an oxide, fluoride or chloride, HSE06 missed the measured gap by 0.3 eV on average, either way.", "The remaining notes are on the crystal's structure and ground state.", "Without spin–orbit coupling, the gap in r²SCAN of a compound of Pb, Bi or Po can be far wider than the real one, as it is in PbTe and Bi₂Te₃."], "values": {"refractive_index_at_long_wavelengths": 4.41, "electronic_permittivity": 19.5, "refractive_index_at_589_nm": 5.16, "refractive_index_at_589_nm_by_polarisation": {"across c": 4.99, "along c": 5.49}, "birefringence_at_long_wavelengths": 0.045, "birefringence_at_589_nm": 0.507, "abbe_number": null, "onset_of_direct_absorption_at_1_per_μm_eV": 1.02, "onset_above_band_gap_eV": 0.47, "onset_of_direct_absorption_at_10_per_μm_eV": 1.48, "direct_absorption_at_589_nm_per_μm": 42, "efficiency_of_an_ideal_solar_cell_0.5_μm_thick_by_direct_absorption_percent": 12.2}, "structure": {"cell": {"a": 6.312, "c": 12.596}, "sites": [["Hf", "8c", 0, 0, 0.2441], ["Pd", "8d", 0.2341, 0.25, 0.125], ["Al", "4a", 0, 0, 0], ["Bi", "4b", 0, 0, 0.5]], "relaxed_in": "r²SCAN", "starting_structure": "a calculated one from the Open Quantum Materials Database"}, "ground_state": {"method": "r²SCAN", "program": "dft", "energy_above_hull_meV_per_atom": 16, "magnetic_order": "none"}, "notes_on_the_results": {"notes": ["Every transition is moved up by 0.08 eV, which makes the least direct gap 0.55 eV, as in HSE06. That is also its band gap.", "The transition across r²SCAN's least direct gap, at Γ, is forbidden or nearly so: its Kane energy 2|p|²/m is under 0.01 eV. The first transition at that point whose mean Kane energy is 1 eV or more lies 1.29 eV higher.", "Direct absorption that is under 1 per μm, but can still matter in a thick piece, begins at the least direct gap of 0.55 eV.", "The polarisations' onsets lie close together: their spread, from where one reaches 1 per μm to where all do, is 0.07 eV.", "Up to 8 eV, the mean ε₂, smoothed, has peaks of 26 at 2.5 eV and 9.8 at 6.4 eV.", "Light of 589 nm lies above the direct gap, so the index there is the real part of a complex one, which we haven't tested and which can change fast with the wavelength. The mean index doesn't rise from 656 nm to 486, where it is 5.18 and 4.45, so it has no Abbe number.", "Sunlight (AM1.5G) offers 64.8 mA/cm² above the band gap of 0.55 eV, of which a film 500 nm thick on a mirror, with no reflection at its front, absorbs 47.5. With only the radiative loss of a perfect absorber with that gap, a film's efficiency would be 12.2%."]}, "run_times": {"this_property": ["HSE06 single point with band energies (12 atoms, 75 k-points, bands at 6 k-points): 2.2 min on 16 vCPUs (AMD EPYC).", "r²SCAN single point with independent-particle optics, 2 runs (12 atoms, 147 k-points): 55 s (1 k-point for the optics, 56 empty bands) and 15 min (89 empty bands) on 4 vCPUs (AMD EPYC).", "Together these used 1.7 vCPU-hours."]}}